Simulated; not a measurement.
{"formula": "Na2PbMgF6", "space_group": "R3", "property": "spin–orbit splittings at the band edges", "method": {"name": "r²SCAN with spin–orbit coupling", "program": "dft", "known_error": "In our tests on 11 semiconductors with no atom heavier than tellurium, r²SCAN's split-off energies were typically 5% under the measured ones (in Carrier and Wei, arXiv:cond-mat/0403409), while its gaps are usually too narrow, and its spin splittings have had only one test against measurement (Sakano et al., arXiv:1205.3005)."}, "notes": ["The bands, and so the gap, were made self-consistent with spin–orbit coupling, with no atom moved.", "Coordinates of k are in the reciprocal axes of the conventional cell.", "The remaining notes are on the crystal's structure and ground state.", "Without spin–orbit coupling, the gap in r²SCAN of a halide of Tl or Pb is typically about 10% too narrow.", "With spin–orbit coupling a gap in r²SCAN is usually too narrow, so it needn't be nearer the real one than the gap without."], "structure": {"cell": {"a": 5.696, "c": 15.016}, "sites": [["Na", "3a", 0, 0, 0], ["Na", "3a", 0, 0, 0.4893], ["Pb", "3a", 0, 0, 0.2119], ["Mg", "3a", 0, 0, 0.6984], ["F", "9b", 0.0166, 0.2783, 0.6106], ["F", "9b", 0.0145, 0.6377, 0.4309]], "relaxed_in": "r²SCAN", "starting_structure": "a calculated one from the Alexandria database"}, "values": {"r²SCAN_gap_without_the_coupling_eV": 5.23, "r²SCAN_gap_with_the_coupling_eV": 4.82, "valence_top_at": "near k = (0.15, 0.15, 1.5)", "conduction_bottom_at": "near k = (0.02, 0.02, 1.5)", "valence_spin_splitting_meV": 2, "conduction_spin_splitting_meV": 21, "conduction_spin_splitting_coefficient_α_eV_Å": 0.22}, "ground_state": {"method": "r²SCAN", "program": "dft", "energy_above_hull_meV_per_atom": 58, "magnetic_order": "none"}, "notes_on_the_results": {"notes": ["Without the coupling, neither edge is a threefold level that lies clear of the other bands, so no split-off energy is given.", "Spins at the valence edge: the band's two branches lie 2.4 meV apart. The edge is a valley away from the k-points at which time reversal makes them meet, so it has no linear coefficient.", "Spins at the conduction edge: the band's two branches lie 21 meV apart. The edge lies 0.046 Å⁻¹ from the zone-boundary point k = (0, 0, 1.5), where time reversal makes them meet, and 4.6 meV lower than the band there. Near that point they part by 2αk, with a linear coefficient α of 0.22 eV Å across [0 0 1] and next to nothing along it. The spins circle round the point at right angles to k, in Rashba's pattern. Their component along any one axis makes up at most 50% of their squared length, with each direction of k weighted by its splitting squared. Rashba's pattern makes up 94% of the spins' squared length, with the same weights."]}, "run_times": {"this_property": ["r²SCAN+SOC single point with band energies (10 atoms, 4×4×4 k-mesh, with a search for the band edges over many further k-points): 23 s on 16 vCPUs (Intel Xeon)."]}}